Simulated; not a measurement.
{"formula": "LuCoC2", "space_group": "Amm2", "property": "sound speeds, the Debye temperature, and rough estimates of the thermal conductivity", "method": {"name": "Christoffel's equation for sound, starting from the crystal as relaxed in AM05", "program": "VASP 6.6.1", "run_in": "AM05", "by_quantity": ["Debye temperature, longitudinal speed of sound, transverse speed of sound: AM05, from the elastic constants"], "in_general": "The elastic constants, from strained cells in the ground state's own method, give the speeds and the Debye temperature. Cahill's model gives the conductivity of a glass, and Slack's formula a rough one for the crystal, with no scattering calculated and the anharmonicity guessed from Poisson's ratio. In our test on 51 measured crystals, with r²SCAN's elastic constants, Slack's was typically off by a factor of 2.6, either way. The ground state's own program gives the stresses. Our own scripts fit the elastic constants to them, and apply the published formulas."}, "values": {"longitudinal_sound_speed_of_a_polycrystal_in_km/s": 5.9, "shear_sound_speed_of_a_polycrystal_in_km/s": 3.37, "Debye_mean_of_the_sound_speeds_in_km/s": 3.7, "highest_sound_speed_in_any_direction_in_km/s": 6.97, "lowest_sound_speed_in_any_direction_in_km/s": 3.06, "acoustic_impedance_of_a_polycrystal_in_MRayl": 57.1, "Debye_temperature_from_the_elastic_constants_in_K": 495, "least_lattice_thermal_conductivity_at_300_K_by_Cahill's_model_in_W/(m_K)": 1.2, "lattice_thermal_conductivity_at_300_K_by_Slack's_formula_in_W/(m_K)": null}, "structure": {"cell": {"a": 3.4, "b": 4.443, "c": 5.856}, "sites": [["Lu", "2a", 0, 0, 0], ["Co", "2b", 0.5, 0, 0.3838], ["C", "4e", 0.5, 0.1556, 0.6949]], "relaxed_in": "AM05", "starting_structure": "a calculated one from the Materials Project"}, "notes_on_the_results": {"notes": ["Sound, from the elastic constants by VASP's AM05: in a polycrystal 5.90 km/s lengthwise and 3.37 in shear, from a bulk modulus of 190 GPa, a shear modulus of 110 GPa and a density of 9.68 g/cm³. Its acoustic impedance is 57.1 MRayl.", "The three waves' speeds in km/s are 4.89, 3.17 and 3.11 along a; 6.88, 3.94 and 3.11 along b; 6.22, 3.94 and 3.17 along c. Over all directions they range from 3.06 to 6.97.", "Debye temperature: 495 K, from a mean speed of 3.70 km/s, which is over the single crystal's directions and weights the slowest waves most.", "Cahill's model gives 1.20 W/(m K) at 300 K for the conductivity that its lattice would have as a glass, which is roughly the least that it could have.", "In AM05 it is a metal, whose electrons carry and scatter heat, so Slack's estimate is left out."]}, "run_times": {"this_calculation": ["The learned potential PET-OMat, finite-difference Hessian to precondition DFT's relaxation, 6 runs (4 atoms): 7 to 9 s each on 4 vCPUs (Intel Xeon), summing to 46 s.", "VASP, AM05 relaxation in a fixed cell for the elastic constants, 6 runs (4 atoms, 8,800 k-points): from 28 min (3 steps) to 43 min (4 steps) on 16 vCPUs (Intel Xeon), summing to 3.8 h.", "Together these used 61 vCPU-hours."]}}